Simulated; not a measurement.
{"material": "amorphous SiO₂/largely crystalline HfO₂ with an oxide layer of 50% Tl and 50% Y", "family": "dipole layers between amorphous silica and largely crystalline hafnia", "design": {"dopant": "Y", "codopant": "Tl", "share": 50}, "added_cations_1e14_per_cm2": {"Tl": 3.63, "Y": 3.63}, "method": "Learned potentials made this structure. NEP89 quenched the two films, and PET-MAD relaxed them, and then, with every mass set to 25 u, melted the middle of the stack at 5000 K, held it at 3200 K for 4.5 ps, cooled it to 1400 K in 9 ps and then to 100 K, and relaxed it. r²SCAN at 500 eV (PAW, Γ point, dipole correction) then relaxed it for up to 12 steps, towards 0.12 eV/Å. Atoms tagged 0 stayed where the potentials put them, and those tagged 2 moved as one body. The undoped stacks' and crystalline oxides' values were calculated beforehand in the DFT code, with the same PAW files. A threshold shift is the vacuum step of a blank, which is the same stack with a layer of HfO₂, less this stack's.", "check_against_measurements": "This method missed its check: for six elements, differences between mean shifts were 0.32 V off, where 0.25 was allowed and predicting no change gives 0.44. That supports a large change's direction, and not its size. The other quantities are unchecked. No measured shift was compared for Tl. Measured with Y alone, in other stacks: −0.14 V for 0.1 nm of its oxide, and −0.22 V for 0.7 nm (Zheng et al., IEEE Transactions on Electron Devices, 2022).", "limits": "There is no silicon channel, gate metal or fixed charge, and the layer was put at the interface by hand. The potentials have no explicit long-range electrostatics. PET-MAD's energies favour large dipoles more than r²SCAN's do, so it probably exaggerates differences between layers. The slab's free faces can set its gap. The melt's height is fixed by an assumed volume for each oxide, which the added thickness mostly repeats.", "note": "This is one small glass. Its step scatters from glass to glass by 0.6 to 1.2 V, depending on the layer, so only the mean of many is a prediction. A state's shares are as the DFT code divides it among the atoms, and another division would give other shares.", "zero_of_the_shifts": "The blank only adds HfO₂ to HfO₂, which should shift nothing, yet its vacuum step lies 0.26 ± 0.05 V from that of the stack with no layer, for an unknown cause. So the zero of these shifts is unsure by about that much, and those from the blank were mostly more negative than the measured ones.", "threshold_shift_of_all_cells_V": {"mean": -0.823, "standard_error": 0.08, "cells": 124, "mean_from_the_stack_with_no_layer": -0.56}, "r2SCAN": {"vacuum_step_hafnia_less_silica_eV": -1.241, "slab_gap_eV": 3.865, "highest_filled_state_shares": {"O": 0.79, "Si": 0.02, "Hf": 0.0, "Tl": 0.16, "Y": 0.02}, "lowest_empty_state_shares": {"O": 0.34, "Si": 0.01, "Hf": 0.08, "Tl": 0.54, "Y": 0.02}, "threshold_shift_V": 0.276, "largest_force_left_eV_per_angstrom": 0.109, "dopants": {"Tl": {"effective_coordination_number": 2.7, "oxygen_bond_angstrom": 2.577, "share_of_its_oxygens_on_Si": 0.9, "share_of_its_oxygens_on_Hf": 0.3}, "Y": {"effective_coordination_number": 4.82, "oxygen_bond_angstrom": 2.213, "share_of_its_oxygens_on_Si": 0.53, "share_of_its_oxygens_on_Hf": 0.47}}, "Si_O_Si_bridges": 40, "oxygens_on_one_Si": 16, "O_O_bonds": 0}, "HSE06_on_that_structure": {"vacuum_step_hafnia_less_silica_eV": -1.331, "slab_gap_eV": 4.633}, "structure_from_the_learned_potentials": {"cell_angstrom": [10.5, 10.5, 29.0], "elements": "O Si Si Si O O O Si O O O O O O O Si O O Si Si O O Si O O Si O O Si O Si O Si O Si O O O Si O O O O O Si Si O O O Si O O O O Si O O Si O O O O O Si O Si O Si Si Si O O O O Hf O O O Hf Hf O Hf O Hf Hf O O Hf O O O O Hf O O O O Hf Hf O O O Hf O O Hf O O O O Hf O Hf Hf O O Hf Hf Hf O O O O O O O O O Hf O O Hf Hf Hf Hf O O O O Hf O O O O O Tl Tl Y Y O Tl O Y O O Tl Y O O O", "tags": "0001010110010101001110110111000101111000000100001001010101111010110001011212121111122222121211121222222211212221121212112122121111212212112221111111111111111111", "positions_angstrom": [[7.743, 0.365, 5.462], [9.655, 6.299, 8.081], [7.18, 1.645, 6.337], [8.509, 7.473, 10.843], [1.966, 5.513, 5.664], [2.503, 4.14, 9.383], [10.245, 7.582, 7.296], [2.937, 9.178, 10.067], [0.409, 10.075, 12.962], [6.762, 8.245, 5.267], [7.498, 1.3, 7.915], [10.19, 0.711, 10.654], [8.402, 5.485, 7.43], [8.456, 0.429, 12.642], [0.429, 5.288, 8.002], [0.78, 0.5, 14.347], [3.124, 0.401, 6.688], [3.268, 7.054, 7.426], [0.539, 5.864, 16.55], [3.615, 6.524, 11.072], [5.871, 9.648, 12.467], [9.973, 4.476, 5.71], [6.046, 9.207, 10.955], [4.492, 6.97, 12.314], [5.882, 6.712, 7.255], [10.095, 5.458, 12.374], [9.377, 8.777, 11.251], [7.012, 10.232, 10.056], [1.796, 0.036, 7.558], [5.55, 1.588, 6.137], [4.544, 6.226, 8.013], [2.288, 0.069, 10.725], [3.195, 3.532, 8.105], [9.129, 6.831, 9.495], [1.756, 4.162, 10.784], [0.586, 6.492, 13.074], [2.197, 1.178, 14.074], [1.057, 1.199, 8.453], [6.973, 10.341, 8.464], [4.412, 6.795, 5.128], [4.245, 4.676, 7.63], [9.366, 8.758, 5.276], [4.045, 2.17, 8.213], [6.925, 7.826, 10.745], [7.913, 9.271, 5.856], [8.308, 4.665, 6.033], [7.144, 5.593, 5.229], [2.264, 9.379, 8.604], [0.269, 4.744, 11.044], [2.872, 6.86, 5.848], [5.365, 10.351, 8.106], [4.474, 6.327, 9.648], [7.734, 9.245, 7.505], [4.552, 9.238, 10.258], [6.051, 6.814, 5.643], [1.588, 2.514, 10.962], [7.751, 3.126, 6.007], [9.67, 10.24, 11.891], [0.509, 9.821, 15.42], [5.178, 9.956, 15.631], [9.9, 6.58, 15.69], [1.903, 3.441, 7.093], [8.711, 6.318, 11.97], [0.908, 4.65, 6.57], [2.52, 7.745, 10.703], [3.748, 9.496, 16.204], [0.64, 10.018, 6.587], [0.274, 8.526, 6.096], [4.538, 0.976, 7.255], [1.158, 1.15, 10.143], [1.712, 7.989, 5.458], [10.164, 1.646, 14.813], [8.517, 5.993, 18.152], [2.176, 5.771, 22.051], [9.868, 2.232, 19.738], [10.149, 2.276, 21.844], [8.71, 1.931, 17.865], [2.177, 9.272, 22.054], [7.328, 0.459, 18.602], [4.668, 5.745, 19.742], [5.96, 5.958, 18.209], [9.761, 5.804, 19.775], [8.734, 0.54, 20.048], [3.643, 9.27, 23.451], [6.307, 0.527, 22.349], [7.422, 2.278, 22.052], [4.895, 5.776, 21.867], [6.307, 7.525, 22.35], [0.78, 7.481, 20.138], [4.938, 0.524, 23.824], [0.607, 5.816, 18.224], [7.753, 4.027, 23.868], [9.988, 9.268, 19.718], [5.982, 4.009, 20.14], [8.796, 3.958, 19.758], [7.42, 9.277, 22.054], [1.041, 9.297, 18.34], [3.643, 2.27, 23.451], [8.9, 2.276, 23.432], [10.192, 7.526, 23.799], [7.751, 0.528, 23.867], [10.148, 5.775, 21.844], [3.642, 5.77, 23.449], [4.894, 9.276, 21.868], [8.737, 7.573, 20.108], [2.018, 0.642, 18.372], [2.495, 7.52, 23.868], [3.249, 2.429, 18.18], [2.495, 4.021, 23.867], [4.938, 7.522, 23.824], [1.063, 0.521, 22.332], [8.258, 3.932, 16.112], [2.129, 7.491, 18.445], [1.063, 4.02, 22.329], [3.658, 8.715, 17.694], [2.494, 0.52, 23.872], [4.715, 2.284, 19.718], [8.9, 5.774, 23.432], [2.108, 4.015, 18.643], [3.532, 0.394, 19.667], [10.193, 4.022, 23.8], [8.605, 9.261, 18.192], [10.19, 0.525, 23.8], [4.938, 4.024, 23.825], [6.049, 7.532, 20.232], [4.896, 2.277, 21.868], [6.024, 0.516, 20.228], [6.135, 9.295, 18.301], [4.704, 9.212, 19.71], [3.516, 7.56, 19.952], [2.177, 2.269, 22.053], [7.333, 7.562, 18.617], [1.062, 7.522, 22.329], [8.898, 9.275, 23.432], [9.854, 2.792, 16.335], [7.422, 5.776, 22.052], [3.183, 5.664, 18.271], [0.69, 2.292, 18.074], [7.753, 7.525, 23.866], [6.307, 4.026, 22.35], [10.148, 9.275, 21.844], [0.784, 3.997, 20.17], [0.778, 0.608, 20.15], [6.056, 2.098, 18.195], [2.852, 0.305, 16.596], [4.268, 2.081, 15.628], [7.994, 10.029, 14.968], [1.121, 7.979, 14.512], [7.244, 4.098, 18.18], [3.498, 3.988, 20.098], [3.842, 1.413, 12.409], [9.412, 4.374, 13.356], [8.217, 5.659, 14.709], [6.829, 7.194, 14.804], [3.2, 8.568, 14.97], [7.91, 2.546, 11.763], [5.203, 8.202, 13.939], [0.78, 4.273, 16.306], [1.767, 6.908, 16.39], [2.804, 5.146, 11.558]]}, "structure_after_r2SCAN": {"cell_angstrom": [10.5, 10.5, 29.0], "elements": "O Si Si Si O O O Si O O O O O O O Si O O Si Si O O Si O O Si O O Si O Si O Si O Si O O O Si O O O O O Si Si O O O Si O O O O Si O O Si O O O O O Si O Si O Si Si Si O O O O Hf O O O Hf Hf O Hf O Hf Hf O O Hf O O O O Hf O O O O Hf Hf O O O Hf O O Hf O O O O Hf O Hf Hf O O Hf Hf Hf O O O O O O O O O Hf O O Hf Hf Hf Hf O O O O Hf O O O O O Tl Tl Y Y O Tl O Y O O Tl Y O O O", "tags": "0001010110010101001110110111000101111000000100001001010101111010110001011212121111122222121211121222222211212221121212112122121111212212112221111111111111111111", "positions_angstrom": [[7.743, 0.365, 5.462], [9.655, 6.299, 8.081], [7.18, 1.645, 6.337], [8.491, 7.438, 10.817], [1.966, 5.513, 5.664], [2.493, 4.088, 9.395], [10.245, 7.582, 7.296], [2.936, 9.16, 10.075], [0.442, 10.084, 12.811], [6.762, 8.245, 5.267], [7.498, 1.3, 7.915], [10.171, 0.638, 10.55], [8.402, 5.485, 7.43], [8.492, 0.555, 12.57], [0.429, 5.288, 8.002], [1.066, -0.158, 14.298], [3.124, 0.401, 6.688], [3.268, 7.054, 7.426], [0.941, 4.921, 16.838], [3.587, 6.472, 11.054], [6.021, 9.337, 12.568], [9.973, 4.476, 5.71], [6.071, 9.108, 10.986], [4.487, 6.827, 12.308], [5.882, 6.712, 7.255], [9.949, 5.294, 12.321], [9.255, 8.771, 11.312], [6.984, 10.183, 10.064], [1.796, 0.036, 7.558], [5.55, 1.588, 6.137], [4.544, 6.226, 8.013], [2.297, 0.054, 10.718], [3.195, 3.532, 8.105], [9.171, 6.873, 9.473], [1.707, 4.112, 10.774], [0.477, 6.154, 13.172], [2.55, 0.425, 14.161], [1.057, 1.199, 8.453], [6.973, 10.341, 8.464], [4.412, 6.795, 5.128], [4.245, 4.676, 7.63], [9.366, 8.758, 5.276], [4.045, 2.17, 8.213], [6.9, 7.73, 10.634], [7.913, 9.271, 5.856], [8.308, 4.665, 6.033], [7.144, 5.593, 5.229], [2.264, 9.379, 8.604], [0.197, 4.651, 10.988], [2.872, 6.86, 5.848], [5.365, 10.351, 8.106], [4.462, 6.301, 9.644], [7.734, 9.245, 7.505], [4.547, 9.238, 10.352], [6.051, 6.814, 5.643], [1.559, 2.468, 10.984], [7.751, 3.126, 6.007], [9.663, 10.25, 11.847], [0.812, 8.975, 15.108], [5.455, 9.17, 15.895], [10.321, 5.607, 15.936], [1.903, 3.441, 7.093], [8.686, 6.235, 11.865], [0.908, 4.65, 6.57], [2.522, 7.714, 10.686], [4.058, 8.593, 16.454], [0.64, 10.018, 6.587], [0.274, 8.526, 6.096], [4.538, 0.976, 7.255], [1.155, 1.117, 10.135], [1.712, 7.989, 5.458], [10.548, 0.914, 15.078], [8.874, 5.065, 18.415], [2.515, 4.819, 22.324], [10.218, 1.281, 20.024], [10.488, 1.324, 22.118], [9.057, 0.999, 18.149], [2.516, 8.32, 22.327], [7.683, -0.487, 18.869], [5.025, 4.797, 20.015], [6.315, 5.012, 18.483], [10.112, 4.862, 20.048], [9.082, -0.408, 20.322], [3.982, 8.318, 23.725], [6.646, -0.425, 22.623], [7.762, 1.327, 22.325], [5.234, 4.825, 22.141], [6.646, 6.573, 22.623], [1.132, 6.537, 20.408], [5.277, -0.428, 24.097], [0.961, 4.88, 18.503], [8.092, 3.075, 24.142], [10.338, 8.322, 19.984], [6.341, 3.065, 20.409], [9.156, 3.015, 20.009], [7.759, 8.325, 22.328], [1.37, 8.354, 18.589], [3.982, 1.318, 23.725], [9.239, 1.324, 23.706], [10.531, 6.574, 24.072], [8.091, -0.424, 24.14], [10.487, 4.823, 22.118], [3.981, 4.819, 23.723], [5.234, 8.324, 22.142], [9.087, 6.626, 20.396], [2.38, -0.3, 18.642], [2.834, 6.568, 24.141], [3.603, 1.468, 18.462], [2.834, 3.069, 24.141], [5.277, 6.57, 24.098], [1.402, -0.431, 22.606], [8.67, 3.052, 16.377], [2.493, 6.565, 18.73], [1.402, 3.068, 22.603], [3.99, 7.835, 17.958], [2.833, -0.432, 24.146], [5.072, 1.332, 19.984], [9.239, 4.822, 23.705], [2.47, 3.066, 18.93], [3.89, -0.559, 19.934], [10.532, 3.07, 24.074], [8.964, 8.312, 18.47], [10.529, -0.427, 24.073], [5.277, 3.072, 24.099], [6.4, 6.581, 20.508], [5.235, 1.325, 22.142], [6.382, -0.434, 20.498], [6.486, 8.347, 18.569], [5.064, 8.272, 19.983], [3.876, 6.63, 20.22], [2.516, 1.317, 22.327], [7.693, 6.626, 18.91], [1.401, 6.57, 22.603], [9.238, 8.323, 23.705], [10.232, 1.9, 16.68], [7.761, 4.824, 22.326], [3.531, 4.727, 18.576], [1.048, 1.356, 18.368], [8.092, 6.573, 24.14], [6.646, 3.074, 22.624], [10.487, 8.323, 22.118], [1.138, 3.053, 20.45], [1.131, -0.345, 20.414], [6.414, 1.152, 18.474], [3.059, -0.645, 16.795], [4.509, 1.118, 15.761], [8.078, 10.026, 14.662], [1.473, 7.042, 14.8], [7.599, 3.146, 18.45], [3.858, 3.033, 20.376], [3.929, 1.207, 12.424], [9.23, 4.121, 13.179], [8.458, 4.895, 15.036], [7.006, 6.34, 14.807], [3.585, 7.644, 15.215], [7.986, 2.577, 11.305], [5.53, 7.635, 14.009], [1.211, 3.335, 16.607], [2.158, 5.979, 16.69], [2.727, 5.125, 11.547]]}, "run_times": ["melt and quench of 2 cells with the learned potential PET-MAD, 64 runs (160 atoms): 2,143 to 5,660 s each on 4 vCPUs (AMD EPYC, Intel Xeon).", "r²SCAN relaxation, 124 runs (160 atoms): 97 to 1,588 s each on 16 vCPUs (AMD EPYC, Intel Xeon).", "HSE06 single point, 4 runs (160 atoms): 531 to 1,010 s each on 16 vCPUs (AMD EPYC, Intel Xeon)."]}